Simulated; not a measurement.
{"formula": "KNaPdCl6", "space_group": "P312", "property": "electric field gradients and quadrupole couplings", "method": {"name": "r²SCAN+rVV10", "program": "dft", "known_error": "In our tests on 74 crystals, 83 quadrupole couplings of various elements lay typically 10% from the measured ones, and within 25% four times in five, though small ones can be far off."}, "notes": ["The gradients are for atoms at rest. Vzz is the tensor's principal value of largest size. A coupling is the size of eQVzz/h, for the isotope's tabulated quadrupole moment Q (Stone, IAEA, INDC(NDS)-0833, 2021).", "The remaining notes are on the crystal's structure and ground state.", "In our tests on compounds of Rh, Ir, Pd, Pt or Au with oxygen or a halogen, the gap in r²SCAN+rVV10 was typically 30 to 50% narrower than HSE06's, which may itself be too wide."], "values": {"sites": {"K": {"Vzz_1e21_V_per_m2": -0.79, "asymmetry": 0.0, "isotope": "39K", "quadrupole_coupling_size_MHz": 1.15, "highest_NQR_line_MHz": 0.574}, "Na": {"Vzz_1e21_V_per_m2": 0.54, "asymmetry": 0.0, "isotope": "23Na", "quadrupole_coupling_size_MHz": 1.37, "highest_NQR_line_MHz": 0.684}, "Pd": {"Vzz_1e21_V_per_m2": null}, "Cl": {"Vzz_1e21_V_per_m2": 28.1, "asymmetry": 0.12, "Vzz_axis": "towards a neighbouring Pd", "isotope": "35Cl", "quadrupole_coupling_size_MHz": 55.4, "highest_NQR_line_MHz": 27.8}}}, "structure": {"cell": {"a": 6.687, "c": 6.433}, "sites": [["K", "1a", 0, 0, 0], ["Na", "1d", "1/3", "2/3", 0.5], ["Pd", "1f", "2/3", "1/3", 0.5], ["Cl", "6l", 0.3887, 0.0457, 0.7111]], "relaxed_in": "r²SCAN+rVV10", "starting_structure": "a calculated one from the Alexandria database"}, "ground_state": {"method": "r²SCAN+rVV10", "program": "dft", "energy_above_hull_meV_per_atom": 78, "magnetic_order": "none"}, "notes_on_the_results": {"notes": ["In 10²¹ V/m², Vzz comes out as +0.22 (asymmetry 0.00) at Pd. That isn't given as a value, since it's what is left of large parts that cancel, on which our codes have disagreed.", "Among the atoms of Cl, Vzz lies along 6 different directions.", "By Löwdin's projections, Cl's p orbital along the axis of Vzz holds 1.52 electrons, and the two across it 1.97 each on average. These counts move charge from anions to cations, so they compare only between sites with like neighbours, and to about 0.03 electron. In our tests such counts followed large changes of a gradient, but not always those of about 10%."]}, "run_times": {"this_property": ["r²SCAN+rVV10 single point with electric field gradients (9 atoms, 192 k-points): 22 s on 4 vCPUs (Intel Xeon).", "r²SCAN+rVV10 single point (9 atoms, 192 k-points): 33 s on 4 vCPUs (Intel Xeon).", "Together these used 3.7 vCPU-minutes."]}}